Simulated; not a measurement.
{"formula": "K2B10O14(OH)4·H2O", "space_group": "P-1", "property": "effective masses", "method": {"name": "r²SCAN without spin–orbit coupling or phonons, as the bare bands' conductivity masses, averaged over each edge's carriers at 300 K", "program": "The DFT code and BoltzTraP2 26.3.1", "known_error": "We have no test on bands as narrow as its holes', whose masses depend strongly on the functional, and whose real carriers often hop as small polarons, while in our tests the electrons' masses of 12 semiconductors were 8% off HSE06's."}, "notes": ["A carrier's mass is the harmonic mean over directions.", "The distance to the next band is the least at one k-point, among the states within 0.1 eV of the edge.", "A density-of-states mass gives the effective density of states at 300 K, and can lie under the conductivity mass where a band isn't parabolic.", "Coordinates of k are in the reciprocal axes of the conventional cell.", "The remaining notes are on the crystal's structure and ground state.", "The gap in r²SCAN is typically 20 to 30% too narrow, by our tests."], "values": {"electron_mass_mₑ": 0.59, "electron_masses_by_direction_mₑ": {"at 13° from a": 0.54, "at 13° from b": 0.58, "at 6° from the normal to the ab plane": 0.65}, "electron_density_of_states_mass_mₑ": 0.58, "effective_density_of_conduction_states_at_300_K_per_cm3": 1.1e+19, "conduction_bottom_at": "Γ", "distance_to_the_next_conduction_band_eV": 0.77, "hole_mass_mₑ": 12, "hole_masses_by_direction_mₑ": {"at 18° from [11−1]": 10, "at 20° from [111]": 11, "at 23° from [1−1−1]": 18}, "hole_density_of_states_mass_mₑ": 9.1, "effective_density_of_valence_states_at_300_K_per_cm3": 6.9e+20, "valence_top_at": "near k = (0.33, 0.08, −0.28)", "distance_to_the_next_valence_band_eV": 0.0}, "structure": {"cell": {"a": 7.57, "b": 9.22, "c": 11.737, "alpha": 99, "beta": 106.55, "gamma": 91.22}, "sites": [["K", "2i", 0.021, 0.4549, 0.2412], ["K", "2i", 0.4331, 0.247, 0.7121], ["H", "2i", 0.056, 0.8058, 0.6046], ["H", "2i", 0.082, 0.9335, 0.788], ["H", "2i", 0.127, 0.3826, 0.4948], ["H", "2i", 0.2245, 0.8131, 0.788], ["H", "2i", 0.2426, 0.1135, 0.1355], ["H", "2i", 0.3607, 0.919, 0.0345], ["B", "2i", 0.0755, 0.8333, 0.4407], ["B", "2i", 0.0846, 0.1464, 0.9744], ["B", "2i", 0.0953, 0.8326, 0.2349], ["B", "2i", 0.1285, 0.6671, 0.0559], ["B", "2i", 0.2738, 0.0154, 0.4083], ["B", "2i", 0.3152, 0.5565, 0.5553], ["B", "2i", 0.3211, 0.4516, 0.0542], ["B", "2i", 0.4575, 0.2444, 0.4047], ["B", "2i", 0.4921, 0.7469, 0.9766], ["B", "2i", 0.4969, 0.6484, 0.767], ["O", "2i", 0.001, 0.738, 0.9773], ["O", "2i", 0.0132, 0.7803, 0.3209], ["O", "2i", 0.0135, 0.7627, 0.5167], ["O", "2i", 0.048, 0.105, 0.8542], ["O", "2i", 0.0989, 0.8361, 0.7466], ["O", "2i", 0.1712, 0.7065, 0.176], ["O", "2i", 0.1967, 0.456, 0.469], ["O", "2i", 0.1975, 0.9571, 0.4867], ["O", "2i", 0.2012, 0.5493, 1.0008], ["O", "2i", 0.2123, 0.0745, 0.0496], ["O", "2i", 0.2451, 0.9475, 0.2936], ["O", "2i", 0.3444, 0.558, 0.6754], ["O", "2i", 0.3723, 0.4518, 0.1737], ["O", "2i", 0.3821, 0.3517, 0.9755], ["O", "2i", 0.3841, 0.1433, 0.4566], ["O", "2i", 0.4061, 0.2514, 0.2856], ["O", "2i", 0.408, 0.6577, 0.5134], ["O", "2i", 0.4227, 0.7392, 0.8559], ["O", "2i", 0.4435, 0.8436, 0.0609]], "relaxed_in": "r²SCAN", "starting_structure": "a measured one from the Crystallography Open Database"}, "ground_state": {"method": "r²SCAN", "program": "dft", "energy_above_hull_meV_per_atom": 0, "magnetic_order": "none"}, "run_times": {"this_property": ["r²SCAN single point with band energies, 6 runs (74 atoms, 12 k-points): from 9 s (bands at 1 k-point) to 2.6 min (bands at 320 k-points) on 16 vCPUs (AMD EPYC), summing to 7.4 min.", "BoltzTraP2, band interpolation and Boltzmann transport (74 atoms, 12 bands, 522 irreducible k-points): 8 s on 4 vCPUs (AMD EPYC).", "Together these used 2.0 vCPU-hours."]}}